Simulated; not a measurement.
{"formula": "Ba2MgB6O12", "space_group": "R-3", "property": "vacancy", "of": {"defect": "B vacancy", "charge": 0}, "method": {"name": "r²SCAN supercell, relaxed in a fixed cell", "program": "dft", "known_error": "In 25 pure metals the vacancy's energy was 0.3 eV from the measured one on average and up to 1.1 eV off, and five vacancies other than O's in compounds with a gap were 0.2 to 1.1 eV too low; no alloy or metallic compound was checked, and of magnetic compounds only two oxides, whose O vacancies were 0.3 and 0.9 eV too high."}, "notes": ["It is in a supercell of 126 atoms that repeats every 11.8 Å.", "In the compound the chemical potential of B is at most its element's, and wherever it is lower, the vacancy costs less by as much.", "Only the neutral defect was calculated, though in a crystal with a gap a charged one may cost less.", "The remaining notes are on the crystal's structure and ground state.", "The gap in r²SCAN is typically 20 to 30% too narrow, by our tests."], "caution": "Some of these results are doubtful; see the notes after them.", "structure": {"cell": {"a": 7.079, "c": 16.611}, "sites": [["Ba", "6c", 0, 0, 0.2114], ["Mg", "3a", 0, 0, 0], ["B", "18f", 0.0563, 0.2245, 0.5885], ["O", "18f", 0.005, 0.7674, 0.0794], ["O", "18f", 0.0534, 0.2153, 0.4113]], "relaxed_in": "r²SCAN", "starting_structure": "a measured one from the Crystallography Open Database"}, "values": {"formation_energy_with_its_atom_put_in_its_element_eV": 9.13, "the_same_with_no_atom_moved_eV": 10.87, "element_as": "α-rhombohedral B (space group R-3m)", "change_of_net_moment_muB": 1.0}, "ground_state": {"method": "r²SCAN", "program": "dft", "energy_above_hull_meV_per_atom": 0, "magnetic_order": "none"}, "notes_on_the_results": {"notes": ["Relaxing moves the nearest atoms: 3 O by between 0.71 Å inwards and 0.34 Å outwards. That counts only the distance from the site, and the whole move is up to 1.35 Å. The distances that shorten by 0.4 Å or more, to under 3.6 Å, are 1 O–O from 2.40 to 1.38 Å, 1 Ba–O from 4.33 to 3.12 Å, 1 Ba–O from 3.92 to 3.36 Å, 1 B–O from 3.70 to 2.40 Å, 1 B–O from 2.94 to 2.54 Å, 1 B–O from 3.67 to 2.81 Å and 5 more, which may include new bonds.", "The crystal's gap in r²SCAN is 6.10 eV, and the vacancy leaves 2.0 electrons in it, about 0.3 eV above the valence band, and 2.0 electrons in it, about 0.8 eV above the valence band, and 1.0 empty states in it, about 2.6 eV above the valence band.", "Many real oxides, nitrides and halides trap a hole on one or two anions beside a cation's vacancy, and a functional without exact exchange tends to spread it. So such a vacancy's empty levels may lie much deeper in the gap, and nothing here shows that it is a shallow acceptor.", "A learned potential (PET-OMat) gave DFT its first guess. It also pushed the atoms around this vacancy to look for other minima, and the lowest that it reached in that way led DFT to the form that counts. Such a search can miss a still lower one. Six further starting structures for DFT had a new bond between two of the vacancy's anions, or one anion moved into the empty site. Those gave no clearly lower form. Also relaxed: the same site from its first guess, 0.16 eV higher (its largest move is O's 0.63 Å, its shortest new contact is O–O at 1.48 Å and its highest filled level lies about 0.6 eV above the valence band); the same site from a starting structure with bonded anions, 0.24 eV higher (its largest move is O's 1.35 Å, its shortest new contact is O–O at 1.41 Å and its highest filled level lies about 1.0 eV above the valence band); the same site from a starting structure with an anion in the empty site, 0.47 eV higher (its largest move is O's 1.79 Å, its shortest new contact is O–O at 1.32 Å and its highest filled level lies about 1.0 eV above the valence band); the same site from a starting structure with an anion in the empty site, 1.23 eV higher."]}, "run_times": {"this_property": ["The learned potential PET-OMat, relaxations of a supercell with a vacancy (125 atoms, 1 defect position): 3.1 min on 16 vCPUs (AMD EPYC).", "r²SCAN relaxation in a fixed cell, 19 runs (8 k-points): from 53 s (126 atoms, 5 steps) to 2.6 min (125 atoms, 16 steps) on 16 vCPUs (AMD EPYC), summing to 37 min.", "r²SCAN single point, 17 runs (125 atoms, spin-polarised): from 57 s (8 k-points) to 2.3 min (18 k-points) on 16 vCPUs (AMD EPYC), summing to 22 min.", "r²SCAN single point, 2 runs (21 atoms): 13 s (48 k-points) and 18 s (108 k-points) on 4 vCPUs (AMD EPYC).", "Together these used 17 vCPU-hours.", "Its runs, timed or not, include those on the perfect crystal, but not any shared ones behind its element's energy."]}}